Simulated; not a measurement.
{"formula": "La2SnS5", "space_group": "Pbam", "property": "electric field gradients and quadrupole couplings", "method": {"name": "r²SCAN", "program": "dft", "known_error": "In our tests on 74 crystals, 83 quadrupole couplings of various elements lay typically 10% from the measured ones, and within 25% four times in five, though small ones can be far off."}, "notes": ["The gradients are for atoms at rest. Vzz is the tensor's principal value of largest size. A coupling is the size of eQVzz/h, for the isotope's tabulated quadrupole moment Q (Stone, IAEA, INDC(NDS)-0833, 2021). A site's number counts its element's sites in the structure's order.", "Spin–orbit coupling is left out, which can move the gradients at and beside Sn. In our tests it moved some heavy elements' by next to nothing, and Bi's in Bi₂Se₃ by over half.", "The remaining notes are on the crystal's structure and ground state.", "The ground state's two gaps alone don't show whether spin–orbit coupling has inverted the bands."], "caution": "Some of these results are doubtful; see the notes after them.", "structure": {"cell": {"a": 7.979, "b": 11.352, "c": 4.024}, "sites": [["La", "4g", 0.0741, 0.3312, 0], ["Sn", "2b", 0, 0, 0.5], ["S", "2d", 0, 0.5, 0.5], ["S", "4g", 0.1866, 0.0697, 0], ["S", "4h", 0.1432, 0.7987, 0.5]], "relaxed_in": "r²SCAN", "starting_structure": "a calculated one from the Materials Project"}, "values": {"sites": {"La": {"Vzz_1e21_V_per_m2": 6.66, "asymmetry": 0.2, "Vzz_axis": "at 88° to its shortest bond (to S)", "isotope": "139La", "quadrupole_coupling_size_MHz": 33.2, "highest_NQR_line_MHz": 7.08}, "Sn": {"Vzz_1e21_V_per_m2": 4.27, "asymmetry": 0.55}, "S1": {"Vzz_1e21_V_per_m2": -3.59, "asymmetry": 0.34, "isotope": "33S", "quadrupole_coupling_size_MHz": 6.03, "highest_NQR_line_MHz": 3.07}, "S2": {"Vzz_1e21_V_per_m2": 8.59, "asymmetry": 0.88, "isotope": "33S", "quadrupole_coupling_size_MHz": 14.4, "highest_NQR_line_MHz": 8.08}, "S3": {"Vzz_1e21_V_per_m2": 6.34, "asymmetry": 0.18, "isotope": "33S", "quadrupole_coupling_size_MHz": 10.6, "highest_NQR_line_MHz": 5.35}}}, "ground_state": {"method": "r²SCAN", "program": "dft", "energy_above_hull_meV_per_atom": 0, "magnetic_order": "none"}, "notes_on_the_results": {"notes": ["Where the asymmetry is near 1, Vzz's sign and axis say little.", "The remaining notes are on the crystal's structure and ground state.", "In r²SCAN, a gap as narrow as this crystal's is often half the real one, or less."]}, "run_times": {"this_property": ["r²SCAN single point with electric field gradients (16 atoms, 120 k-points): 24 s on 4 vCPUs (AMD EPYC)."]}}